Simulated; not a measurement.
{"material": "ZrO2 with Sb on 12.5% of the cation sites and compensating vacancies on 3.12% of the O sites, stress-free", "wanted": "its permittivity, stiffness and piezoelectric constants", "series": ["ZrO2 with 4 X on cation sites and 2 anion vacancies, in a cell of 32 formula units, stress-free: the element X changes", "Fluorite oxides with 4 Sb on cation sites and 2 anion vacancies, in a cell of 32 formula units, stress-free: the host changes", "ZrO2 with 2n Sb on cation sites and n anion vacancies, in a cell of 32 formula units, stress-free: the number n changes"], "method": "Plane-wave PAW DFT in our DFT code, at 0 K, in a neutral periodic cell of 32 formula units, Zr28Sb4O62, with a smooth cutoff centred at 570 eV (510 in HSE06). Structures were searched with the learned potential PET-MAD, and relaxed on the forces of r²SCAN+rVV10. The cations are in one fixed quasi-random arrangement. Vacancies and guest anions are on the lowest sites that a search of each stress-free phase found. The search for the tetragonal phase leans against forms in which Hf and Zr lose their eighth bond, so such a form can lie lower. The cell's edges are relaxed and its angles held, but for the monoclinic one. Values in r²SCAN, PBEsol, LDA and HSE06 are each relaxed again in that functional, on its own lattice. Gaps are between the last filled and the first empty level on four k-points that include Γ, after a search for lower electronic states. Optical permittivities and Born charges are by perturbation theory, on k-points that our DFT code refines. The ions' harmonic response, the stiffness and the Berry phases are by finite differences on the k-point (¼, ¼, ¼), and in HSE06 on those four points.", "definitions": "Permittivities are relative and at fixed strain, stiffnesses are at fixed field, and piezoelectric constants are the proper ones. All are those of one domain, with no part from moving walls, hopping defects or a change of phase. Axes 1, 2 and 3 are x, y and z, which lie along or near each cell's a, b and c. In the polar phase a is the long axis, and c points along the polarisation as counted from the fluorite structure. The tetragonal phase has a cell like the fluorite's, and its fourfold axis is that of its largest shift, which is usually a. d33f is along c, with the plane across it clamped. A mean is a third of the trace. The effective polar frequency is that at which one vibration with all the Born charges' strength would give the ions' part of the permittivity. The shifts are means along axis 3, for a field or a strain along it, and linearity is tested only there. Coordinations are Hoppe's effective ones.", "known_errors": ["Mean errors of r²SCAN+rVV10 against measurements at room temperature, with marks that were set beforehand: monoclinic and polar fluorites' static permittivity, 17% on 4 values (mark 25%); bulk yttria-stabilised zirconia's static permittivity, 21% on 4 values (mark 20%) and 44% on 1 change with doping, which misses; doped tetragonal and cubic films' static permittivity, 41% on 6 values (mark 25%), which misses; yttria-stabilised zirconia's optical permittivity, 9% on 1 value (mark 10%).", "For HfO2 and its alloys alone, the sizes were off by these amounts: static permittivity −31 to +145% (8 values).", "For ZrO2 and its alloys alone, the sizes were off by these amounts: static permittivity −11 to +27% (6 values); optical permittivity +9% (1 value).", "Laboratories differ by up to about half on these permittivities. Stiffnesses, piezoelectric constants, strained films and uncompensated vacancies weren't checked against measurements.", "Against denser k-meshes, in one or two doped cells, the semilocal permittivities, stiffnesses and e33 moved by 0.2% at most, and the shears' e by under 2%, but the one k-point splits tetragonal HfO2's two equal principal values by up to 6%.", "In 16 polar cells VASP, along our DFT code's patterns of shifts, differed on average by 2.9% in the ions' part of ε33, 3.7% in e33 and 0.6% in C33.", "In 3 doped hafnias, the standard deviation between two or three quasi-random arrangements was 0 to 2% in the monoclinic phase's mean static permittivity, 1 to 5% in the polar one's, 18 to 39% in the tetragonal one's and 7 to 43% in e33.", "In 5 doped zirconias, the standard deviation between two or three quasi-random arrangements was 0 to 1% in the monoclinic phase's mean static permittivity, 1 to 10% in the polar one's, 2 to 7% in the tetragonal one's and 3 to 32% in e33."], "doubts": ["Some of these results are doubtful; see the notes after them."], "phases": {"polar orthorhombic (Pca2₁)": {"mean_static_permittivity": {"r²SCAN+rVV10": 31.3, "r²SCAN": 42.4, "PBEsol": 30.9, "LDA": 27.9, "HSE06": 35.9}, "static_permittivity_11_22_33": {"r²SCAN+rVV10": [25.2, 31.1, 37.6], "r²SCAN": [24.2, 32.6, 70.5], "PBEsol": [25.4, 31.9, 35.3], "LDA": [23.6, 29.3, 30.9], "HSE06": [24.0, 33.2, 50.4]}, "mean_optical_permittivity": {"r²SCAN+rVV10": 5.24, "r²SCAN": 5.19, "PBEsol": 5.75, "LDA": 5.75, "HSE06": 4.82}, "e33_C_per_m2": {"r²SCAN+rVV10": -2.39, "r²SCAN": -6.41, "PBEsol": -1.92, "LDA": -1.7, "HSE06": -3.79}, "e31_C_per_m2": {"r²SCAN+rVV10": -2.13, "r²SCAN": -1.71, "PBEsol": -1.95, "LDA": -1.24, "HSE06": -2.06}, "e32_C_per_m2": {"r²SCAN+rVV10": -2.1, "r²SCAN": -5.34, "PBEsol": -1.95, "LDA": -1.6, "HSE06": -3.31}, "e15_C_per_m2": {"r²SCAN+rVV10": -0.77, "r²SCAN": -0.64, "PBEsol": -0.61, "LDA": -0.35, "HSE06": -0.38}, "e24_C_per_m2": {"r²SCAN+rVV10": 0.83, "r²SCAN": 0.66, "PBEsol": 0.76, "LDA": 0.81, "HSE06": 0.31}, "d33_pm_per_V": {"r²SCAN+rVV10": -6.6, "r²SCAN": -240.9, "PBEsol": -4.5, "LDA": -3.7, "HSE06": -12.9}, "d31_pm_per_V": {"r²SCAN+rVV10": -5.7, "r²SCAN": 136.7, "PBEsol": -5.3, "LDA": -1.4, "HSE06": -0.2}, "d32_pm_per_V": {"r²SCAN+rVV10": -3.6, "r²SCAN": -180.0, "PBEsol": -3.8, "LDA": -3.1, "HSE06": -9.7}, "d15_pm_per_V": {"r²SCAN+rVV10": -17.4, "r²SCAN": -137.9, "PBEsol": -13.8, "LDA": -5.4, "HSE06": -9.6}, "d24_pm_per_V": {"r²SCAN+rVV10": 11.2, "r²SCAN": 19.9, "PBEsol": 10.7, "LDA": 10.8, "HSE06": 2.9}, "d33f_pm_per_V": {"r²SCAN+rVV10": -9.02, "r²SCAN": -55.04, "PBEsol": -7.12, "LDA": -5.27, "HSE06": -13.26}, "C11_C22_C33_GPa": {"r²SCAN+rVV10": [277, 310, 310], "r²SCAN": [247, 271, 249], "PBEsol": [272, 301, 306], "LDA": [315, 324, 327], "HSE06": [222, 304, 295]}, "C23_C13_C12_GPa": {"r²SCAN+rVV10": [105, 84, 114], "r²SCAN": [57, 81, 109], "PBEsol": [105, 86, 111], "LDA": [120, 112, 135], "HSE06": [89, 69, 103]}, "C44_C55_C66_GPa": {"r²SCAN+rVV10": [75, 48, 93], "r²SCAN": [67, 29, 69], "PBEsol": [71, 46, 90], "LDA": [75, 65, 100], "HSE06": [70, 42, 71]}, "Hill_bulk_and_shear_moduli_GPa": {"r²SCAN+rVV10": [164, 79], "r²SCAN": [96, 43], "PBEsol": [162, 76], "LDA": [188, 86], "HSE06": [146, 70]}, "gap_eV": {"r²SCAN+rVV10": 2.58, "r²SCAN": 2.72, "PBEsol": 2.22, "LDA": 2.13, "HSE06": 3.5}, "lattice_constants_A": {"r²SCAN+rVV10": [5.341, 5.091, 5.112], "r²SCAN": [5.365, 5.105, 5.13], "PBEsol": [5.324, 5.083, 5.102], "LDA": [5.272, 5.047, 5.061], "HSE06": [5.35, 5.092, 5.122]}, "what_explains_them_in_r²SCAN+rVV10": {"volume_per_cation_site_A3": 34.75, "density_g_per_cm3": 6.023, "by_element": {"Sb": {"coordination": 4.6, "bond_A": 2.139, "bader_charge_e": 2.01, "mean_born_charge_e": 4.44, "shift_against_O_pm_per_MV_per_cm": 1.54, "shift_against_O_pm_per_percent_of_strain": -2.11}, "Zr": {"coordination": 6.4, "bond_A": 2.136, "bader_charge_e": 2.68, "mean_born_charge_e": 5.4, "shift_against_O_pm_per_MV_per_cm": 1.6, "shift_against_O_pm_per_percent_of_strain": -1.76}, "O": {"coordination": 3.2, "bond_A": 2.136, "bader_charge_e": -1.34, "mean_born_charge_e": -2.73}}, "largest_shear_stress_that_the_held_shape_leaves_GPa": 0.9, "anions'_mean_polar_shift_A": 0.233, "vacancies'_and_guest_anions'_sites": [{"what": "anion vacancy", "bonded_sites": ["Sb", "Zr", "Zr"], "nearest_dopant_A": 2.0, "nearest_vacancy_A": 5.4}, {"what": "anion vacancy", "bonded_sites": ["Sb", "Sb", "Zr", "Zr"], "nearest_dopant_A": 2.1, "nearest_vacancy_A": 5.4}], "effective_polar_frequency_per_cm": 265, "ions'_part_of_the_permittivity_33": {"linear": 32.4, "between fields of ±1 MV/cm": 36.8}, "with_the_ions_clamped": {"e33_C_per_m2": 0.63, "C33_GPa": 397}, "ions'_part_of_e33_C_per_m2": {"linear": -3.02, "between strains of ±0.5%": -3.32}}}, "tetragonal (P4₂/nmc)": {"mean_static_permittivity": {"r²SCAN+rVV10": 36.8, "r²SCAN": 37.0, "PBEsol": 39.4, "LDA": 37.8, "HSE06": 35.3}, "static_permittivity's_principal_values": {"r²SCAN+rVV10": [24.2, 41.6, 44.7], "r²SCAN": [24.3, 41.2, 45.5], "PBEsol": [26.8, 43.0, 48.4], "LDA": [26.4, 41.6, 45.4], "HSE06": [24.3, 38.6, 43.1]}, "mean_optical_permittivity": {"r²SCAN+rVV10": 5.27, "r²SCAN": 5.23, "PBEsol": 5.79, "LDA": 5.8, "HSE06": 4.87}, "Hill_bulk_and_shear_moduli_GPa": {"r²SCAN+rVV10": [179, 59]}, "gap_eV": {"r²SCAN+rVV10": 3.01, "r²SCAN": 3.05, "PBEsol": 2.74, "LDA": 2.69, "HSE06": 3.83}, "lattice_constants_A": {"r²SCAN+rVV10": [5.249, 5.131, 5.095], "r²SCAN": [5.273, 5.143, 5.107], "PBEsol": [5.225, 5.118, 5.088], "LDA": [5.164, 5.079, 5.051], "HSE06": [5.254, 5.128, 5.091]}, "share_of_Hf_and_Zr_with_eight_bonds_of_those_that_vacancies_allow": {"r²SCAN+rVV10": 0.62, "r²SCAN": 0.57, "PBEsol": 0.52, "LDA": 0.76, "HSE06": 0.57}, "what_explains_them_in_r²SCAN+rVV10": {"volume_per_cation_site_A3": 34.31, "density_g_per_cm3": 6.101, "by_element": {"Sb": {"coordination": 4.0, "bond_A": 2.098, "bader_charge_e": 2.0, "mean_born_charge_e": 4.31, "shift_against_O_pm_per_MV_per_cm": 1.34}, "Zr": {"coordination": 6.4, "bond_A": 2.144, "bader_charge_e": 2.69, "mean_born_charge_e": 5.45, "shift_against_O_pm_per_MV_per_cm": 1.66}, "O": {"coordination": 3.2, "bond_A": 2.141, "bader_charge_e": -1.34, "mean_born_charge_e": -2.74}}, "largest_shear_stress_that_the_held_shape_leaves_GPa": 1.4, "anions'_mean_tetragonal_shift_along_a_b_c_A": [0.29, 0.08, 0.04], "vacancies'_and_guest_anions'_sites": [{"what": "anion vacancy", "bonded_sites": ["Sb", "Zr", "Zr", "Zr"], "nearest_dopant_A": 2.1, "nearest_vacancy_A": 6.5}, {"what": "anion vacancy", "bonded_sites": ["Sb", "Sb", "Zr", "Zr"], "nearest_dopant_A": 2.1, "nearest_vacancy_A": 6.5}], "effective_polar_frequency_per_cm": 242, "ions'_part_of_the_permittivity_33": {"linear": 38.6, "between fields of ±1 MV/cm": 38.7}}}, "monoclinic (P2₁/c)": {"mean_static_permittivity": {"r²SCAN+rVV10": 22.6, "r²SCAN": 23.4, "PBEsol": 23.4, "LDA": 21.8, "HSE06": 22.8}, "static_permittivity's_principal_values": {"r²SCAN+rVV10": [18.5, 23.0, 26.3], "r²SCAN": [19.1, 23.7, 27.4], "PBEsol": [19.3, 23.8, 27.2], "LDA": [18.2, 22.3, 25.0], "HSE06": [18.9, 23.0, 26.4]}, "mean_optical_permittivity": {"r²SCAN+rVV10": 5.1, "r²SCAN": 5.05, "PBEsol": 5.57, "LDA": 5.59, "HSE06": 4.69}, "Hill_bulk_and_shear_moduli_GPa": {"r²SCAN+rVV10": [176, 76]}, "gap_eV": {"r²SCAN+rVV10": 2.25, "r²SCAN": 2.36, "PBEsol": 1.96, "LDA": 1.86, "HSE06": 3.14}, "lattice_constants_A": {"r²SCAN+rVV10": [5.401, 5.175, 5.192], "r²SCAN": [5.419, 5.195, 5.202], "PBEsol": [5.381, 5.169, 5.196], "LDA": [5.328, 5.125, 5.165], "HSE06": [5.402, 5.192, 5.185]}, "what_explains_them_in_r²SCAN+rVV10": {"angles_deg": [90.0, 90.0, 98.6], "volume_per_cation_site_A3": 35.88, "density_g_per_cm3": 5.833, "by_element": {"Sb": {"coordination": 4.2, "bond_A": 2.096, "bader_charge_e": 1.99, "mean_born_charge_e": 4.24, "shift_against_O_pm_per_MV_per_cm": 0.78}, "Zr": {"coordination": 6.5, "bond_A": 2.134, "bader_charge_e": 2.68, "mean_born_charge_e": 5.37, "shift_against_O_pm_per_MV_per_cm": 0.65}, "O": {"coordination": 3.3, "bond_A": 2.135, "bader_charge_e": -1.34, "mean_born_charge_e": -2.7}}, "largest_shear_stress_that_the_held_shape_leaves_GPa": 1.5, "vacancies'_and_guest_anions'_sites": [{"what": "anion vacancy", "bonded_sites": ["Sb", "Sb", "Zr", "Zr"], "nearest_dopant_A": 2.2, "nearest_vacancy_A": 2.7}, {"what": "anion vacancy", "bonded_sites": ["Sb", "Sb", "Zr", "Zr"], "nearest_dopant_A": 2.2, "nearest_vacancy_A": 2.7}], "effective_polar_frequency_per_cm": 319, "ions'_part_of_the_permittivity_33": {"linear": 17.5, "between fields of ±1 MV/cm": 17.5}}}}, "changes": {"from": "ZrO2, stress-free", "the polar phase's mean static permittivity": {"r²SCAN+rVV10": 6.3, "r²SCAN": 16.6, "PBEsol": 4.5, "LDA": 3.4, "HSE06": 11.1, "methods_agree_on_the_sign": "yes"}, "the polar phase's e33, in C/m²": {"r²SCAN+rVV10": -0.73, "r²SCAN": -4.93, "PBEsol": -0.36, "LDA": 0.08, "HSE06": -2.38, "methods_agree_on_the_sign": "no"}, "the polar phase's d33 with its plane clamped, in pm/V": {"r²SCAN+rVV10": -4.59, "r²SCAN": -51.14, "PBEsol": -2.83, "LDA": -0.51, "HSE06": -9.7, "methods_agree_on_the_sign": "yes"}, "the tetragonal phase's mean static permittivity": {"r²SCAN+rVV10": -11.9, "r²SCAN": -19.8, "PBEsol": -12.1, "LDA": -2.4, "HSE06": -17.0, "methods_agree_on_the_sign": "yes"}, "the monoclinic phase's mean static permittivity": {"r²SCAN+rVV10": 2.8, "r²SCAN": 3.3, "PBEsol": 2.8, "LDA": 2.3, "HSE06": 3.6, "methods_agree_on_the_sign": "yes"}}, "r²SCAN+rVV10_structure_of_the_polar_phase": {"cell_A": [[10.683, 0.0, 0.0], [0.0, 10.181, 0.0], [0.0, 0.0, 10.223]], "fractional_positions": {"Sb": "0.9875 0.0029 0.9939; 0.7738 0.4958 0.7441; 0.4728 0.4970 0.4844; 0.5191 0.2494 0.2582", "Zr": "0.9845 0.9872 0.5078; 0.0199 0.7553 0.7516; 0.0192 0.7619 0.2475; 0.9903 0.4898 0.9978; 0.9834 0.4966 0.4968; 0.0176 0.2594 0.7522; 0.0089 0.2486 0.2440; 0.7621 0.9798 0.7576; 0.7650 0.9904 0.2567; 0.7381 0.7628 0.0156; 0.7314 0.7594 0.5013; 0.7736 0.5069 0.2389; 0.7334 0.2595 0.0063; 0.7408 0.2449 0.5122; 0.4892 0.9936 0.9951; 0.4834 0.9943 0.4996; 0.4991 0.7569 0.7404; 0.5147 0.7615 0.2472; 0.4864 0.4863 0.0092; 0.5131 0.2580 0.7513; 0.2630 0.9944 0.7500; 0.2672 0.9910 0.2484; 0.2408 0.7581 0.9970; 0.2317 0.7604 0.4990; 0.2686 0.4862 0.7503; 0.2550 0.4968 0.2423; 0.2401 0.2585 0.0032; 0.2263 0.2564 0.5000", "O": "0.8559 0.8362 0.8714; 0.8868 0.8534 0.6298; 0.8633 0.8634 0.3852; 0.8654 0.8355 0.1454; 0.9489 0.5826 0.8139; 0.8197 0.5952 0.5691; 0.9345 0.5970 0.3187; 0.8220 0.5881 0.0563; 0.8629 0.3501 0.8752; 0.8927 0.3657 0.6289; 0.8258 0.3743 0.3811; 0.8904 0.3624 0.1272; 0.9311 0.0895 0.8243; 0.8215 0.0897 0.5907; 0.9278 0.0983 0.3394; 0.8204 0.1039 0.0955; 0.6127 0.8570 0.8745; 0.6334 0.8955 0.6271; 0.6118 0.8890 0.3762; 0.6341 0.9013 0.1245; 0.5716 0.6625 0.5798; 0.6787 0.6551 0.3265; 0.5775 0.6534 0.0757; 0.5998 0.3680 0.8950; 0.6569 0.3649 0.6479; 0.6415 0.3965 0.1362; 0.6740 0.1283 0.8522; 0.5674 0.1540 0.5760; 0.6812 0.1500 0.3401; 0.5659 0.1567 0.0916; 0.3639 0.8600 0.8713; 0.3811 0.8603 0.6213; 0.3619 0.8537 0.3718; 0.3949 0.8570 0.1178; 0.4477 0.5891 0.8280; 0.3298 0.5972 0.5758; 0.4280 0.5970 0.3128; 0.3212 0.5924 0.0704; 0.3615 0.3601 0.8790; 0.3823 0.3500 0.6316; 0.3259 0.3868 0.3894; 0.3814 0.3538 0.1300; 0.4318 0.0895 0.8209; 0.3152 0.0909 0.5677; 0.4321 0.0836 0.3198; 0.3199 0.0869 0.0677; 0.1214 0.8906 0.8715; 0.1348 0.8924 0.6246; 0.1127 0.8941 0.3773; 0.1529 0.8750 0.1349; 0.1920 0.6568 0.8185; 0.0711 0.6579 0.5726; 0.1769 0.6531 0.3317; 0.0711 0.6547 0.0723; 0.1174 0.3903 0.8744; 0.1373 0.3957 0.6241; 0.0850 0.3783 0.3743; 0.1354 0.3927 0.1233; 0.1830 0.1584 0.8226; 0.0651 0.1571 0.5784; 0.1822 0.1568 0.3170; 0.0722 0.1661 0.0664"}}, "notes_on_the_results": {"doubts": ["The polar phase's softest strain has a modulus of 46 GPa in r²SCAN+rVV10, 5 GPa in r²SCAN, 45 GPa in PBEsol, 65 GPa in LDA and 42 GPa in HSE06, so the constants d that involve it are uncertain.", "The methods disagree widely on the polar phase's e33, in C/m²: from -6.41 to -1.7.", "In every method the tetragonal cell has distorted with the cell's own period, and only 52 to 76% of the Hf and Zr that could have eight bonds keep them. That can halve its permittivity."]}, "run_times": ["one phase's search with PET-MAD, and its r²SCAN+rVV10 relaxations in our DFT code, 6 runs (94 atoms): 641 to 4,187 s each on 8 vCPUs (AMD EPYC).", "r²SCAN+rVV10 relaxations and responses to fields and strains, for 3 phases, in our DFT code (94 atoms): 3,603 s on 16 vCPUs (AMD EPYC).", "the phases relaxed again in r²SCAN, in our DFT code, with steps from PET-MAD (94 atoms): 216 s on 8 vCPUs (AMD EPYC).", "r²SCAN relaxations and responses to fields and strains, for 3 phases, in our DFT code (94 atoms): 2,160 s on 16 vCPUs (AMD EPYC).", "the phases relaxed again in PBEsol, in our DFT code, with steps from PET-MAD (94 atoms): 159 s on 8 vCPUs (AMD EPYC).", "PBEsol relaxations and responses to fields and strains, for 3 phases, in our DFT code (94 atoms): 1,381 s on 16 vCPUs (AMD EPYC).", "the phases relaxed again in LDA, in our DFT code, with steps from PET-MAD (94 atoms): 224 s on 8 vCPUs (AMD EPYC).", "LDA relaxations and responses to fields and strains, for 3 phases, in our DFT code (94 atoms): 1,129 s on 16 vCPUs (AMD EPYC).", "HSE06 relaxations and responses to fields and strains, for 3 phases, in our DFT code (94 atoms): 453 s on one H200."]}